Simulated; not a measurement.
{"formula": "RbPbIO6", "space_group": "P6_322", "property": "infrared spectrum", "method": {"name": "r²SCAN, from the harmonic vibrations at Γ and the Born charges", "program": "dft", "known_error": "In our tests of r²SCAN on 200 measured infrared and Raman lines of 41 crystals, half of the frequencies were within 1.6% and nine in ten within 7%, soft ones worst, but no intensity was compared with a measurement."}, "notes": ["By symmetry, the optical modes are 3A1 + 9E2, seen in Raman spectra alone; 5A2, seen in infrared spectra alone; 8E1, seen in both Raman and infrared spectra; and 5B1 + 4B2, seen in neither.", "Only a few kinds of bond are examined in naming a mode's motion, so it may also stretch others.", "The lines are at their harmonic, transverse frequencies. Stability away from Γ wasn't calculated. Intensities are areas, averaged over directions and for a mole of the formula as it's written. A relative one has the largest as 100, and is null where symmetry forbids the line. Brackets give the direction of the field that is absorbed. Only the main shares of the kinetic energy are given.", "The values leave out spin–orbit coupling.", "The remaining notes are on the crystal's structure and ground state.", "The gap in r²SCAN is typically 20 to 30% too narrow, by our tests."], "structure": {"cell": {"a": 5.469, "c": 12.496}, "sites": [["Rb", "2a", 0, 0, 0], ["Pb", "2c", "1/3", "2/3", 0.25], ["I", "2d", "1/3", "2/3", 0.75], ["O", "12i", 0.039, 0.3994, 0.8387]], "relaxed_in": "r²SCAN", "starting_structure": "a calculated one from the Materials Project"}, "values": {"infrared_active_lines": 13, "strongest_line_cm-1": 496, "its_intensity_km_per_mol": 2347, "total_intensity_km_per_mol": 4759, "highest_polar_longitudinal_frequency_cm-1": 686, "lines": [{"frequency_cm-1": 29, "symmetry": "E2", "relative_intensity": null, "raman_active": true, "kinetic_energy": "Pb 49%, I 29%, O 22%"}, {"frequency_cm-1": 48, "symmetry": "B1", "relative_intensity": null, "raman_active": false, "kinetic_energy": "Pb 61%, I 20%, O 19%"}, {"frequency_cm-1": 66, "symmetry": "E2", "relative_intensity": null, "raman_active": true, "kinetic_energy": "Rb 100%"}, {"frequency_cm-1": 73, "symmetry": "E1 (⊥ c)", "relative_intensity": 1, "raman_active": true, "kinetic_energy": "Rb 83%"}, {"frequency_cm-1": 88, "symmetry": "A2 (∥ c)", "relative_intensity": 0, "raman_active": false, "kinetic_energy": "I 39%, Pb 32%, O 24%"}, {"frequency_cm-1": 94, "symmetry": "B1", "relative_intensity": null, "raman_active": false, "kinetic_energy": "I 46%, Pb 33%, O 21%"}, {"frequency_cm-1": 100, "symmetry": "A2 (∥ c)", "relative_intensity": 1, "raman_active": false, "kinetic_energy": "Rb 75%, Pb 21%"}, {"frequency_cm-1": 115, "symmetry": "B2", "relative_intensity": null, "raman_active": false, "kinetic_energy": "Rb 100%"}, {"frequency_cm-1": 160, "symmetry": "E1 (⊥ c)", "relative_intensity": 8, "raman_active": true, "kinetic_energy": "O 91%", "motion": "turns IO₆ groups"}, {"frequency_cm-1": 160, "symmetry": "E2", "relative_intensity": null, "raman_active": true, "kinetic_energy": "O 90%", "motion": "turns IO₆ groups"}, {"frequency_cm-1": 218, "symmetry": "B1", "relative_intensity": null, "raman_active": false, "kinetic_energy": "O 86%", "motion": "turns IO₆ groups"}, {"frequency_cm-1": 218, "symmetry": "A2 (∥ c)", "relative_intensity": 0, "raman_active": false, "kinetic_energy": "O 82%", "motion": "turns IO₆ groups"}, {"frequency_cm-1": 226, "symmetry": "E1 (⊥ c)", "relative_intensity": 19, "raman_active": true, "kinetic_energy": "O 41%, Pb 39%, I 20%"}, {"frequency_cm-1": 226, "symmetry": "E2", "relative_intensity": null, "raman_active": true, "kinetic_energy": "O 42%, Pb 39%, I 19%"}, {"frequency_cm-1": 267, "symmetry": "B2", "relative_intensity": null, "raman_active": false, "kinetic_energy": "O 100%", "motion": "bends IO₆ groups"}, {"frequency_cm-1": 269, "symmetry": "A1", "relative_intensity": null, "raman_active": true, "kinetic_energy": "O 100%", "motion": "bends IO₆ groups"}, {"frequency_cm-1": 312, "symmetry": "E2", "relative_intensity": null, "raman_active": true, "kinetic_energy": "O 72%, I 25%", "motion": "bends IO₆ groups"}, {"frequency_cm-1": 313, "symmetry": "E1 (⊥ c)", "relative_intensity": 20, "raman_active": true, "kinetic_energy": "O 72%, I 25%", "motion": "bends IO₆ groups"}, {"frequency_cm-1": 425, "symmetry": "E1 (⊥ c)", "relative_intensity": 6, "raman_active": true, "kinetic_energy": "O 93%", "motion": "bends IO₆ groups"}, {"frequency_cm-1": 426, "symmetry": "E2", "relative_intensity": null, "raman_active": true, "kinetic_energy": "O 93%", "motion": "bends IO₆ groups"}, {"frequency_cm-1": 495, "symmetry": "E2", "relative_intensity": null, "raman_active": true, "kinetic_energy": "O 87%", "motion": "bends IO₆ groups"}, {"frequency_cm-1": 496, "symmetry": "E1 (⊥ c)", "relative_intensity": 100, "raman_active": true, "kinetic_energy": "O 88%", "motion": "bends IO₆ groups"}, {"frequency_cm-1": 521, "symmetry": "A2 (∥ c)", "relative_intensity": 6, "raman_active": false, "kinetic_energy": "O 90%", "motion": "bends IO₆ groups"}, {"frequency_cm-1": 534, "symmetry": "B1", "relative_intensity": null, "raman_active": false, "kinetic_energy": "O 94%", "motion": "bends IO₆ groups"}, {"frequency_cm-1": 563, "symmetry": "A1", "relative_intensity": null, "raman_active": true, "kinetic_energy": "O 100%", "motion": "bends IO₆ groups"}, {"frequency_cm-1": 564, "symmetry": "B2", "relative_intensity": null, "raman_active": false, "kinetic_energy": "O 100%", "motion": "bends IO₆ groups"}, {"frequency_cm-1": 572, "symmetry": "E2", "relative_intensity": null, "raman_active": true, "kinetic_energy": "O 99%", "motion": "stretches I–O antisymmetrically"}, {"frequency_cm-1": 573, "symmetry": "E1 (⊥ c)", "relative_intensity": 0, "raman_active": true, "kinetic_energy": "O 99%", "motion": "stretches I–O antisymmetrically"}, {"frequency_cm-1": 630, "symmetry": "A2 (∥ c)", "relative_intensity": 12, "raman_active": false, "kinetic_energy": "O 82%, I 17%", "motion": "stretches I–O antisymmetrically"}, {"frequency_cm-1": 633, "symmetry": "E1 (⊥ c)", "relative_intensity": 28, "raman_active": true, "kinetic_energy": "O 94%", "motion": "stretches I–O antisymmetrically"}, {"frequency_cm-1": 634, "symmetry": "E2", "relative_intensity": null, "raman_active": true, "kinetic_energy": "O 94%", "motion": "stretches I–O antisymmetrically"}, {"frequency_cm-1": 663, "symmetry": "B1", "relative_intensity": null, "raman_active": false, "kinetic_energy": "O 80%, I 19%", "motion": "stretches I–O antisymmetrically"}, {"frequency_cm-1": 673, "symmetry": "A1", "relative_intensity": null, "raman_active": true, "kinetic_energy": "O 100%", "motion": "stretches I–O symmetrically"}, {"frequency_cm-1": 674, "symmetry": "B2", "relative_intensity": null, "raman_active": false, "kinetic_energy": "O 100%", "motion": "stretches I–O symmetrically"}]}, "ground_state": {"method": "r²SCAN", "program": "dft", "energy_above_hull_meV_per_atom": 33, "magnetic_order": "none"}, "notes_on_the_results": {"notes": ["The Born charges, as means over directions and each element's atoms, are 1.31 for Rb, 3.84 for Pb, 4.96 for I and −1.69 for O. A line's dipole needn't follow from the mean Born charges, since their principal values run from 1.12 to 1.69 for Rb, from 1.86 to 4.83 for Pb, from 2.47 to 6.21 for I and from −2.78 to −0.92 for O."]}, "run_times": {"this_property": ["r²SCAN DFPT Γ-point phonons, permittivity and Born charges with their ground state (18 atoms, 75 k-points, further k-points of its own for the field's response): 66 s on 16 vCPUs (AMD EPYC)."]}}